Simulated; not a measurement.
{"material": "amorphous Ta₇₈Hf₁₇Si₅ oxide", "nominal_atomic_percent": {"Hf": 5.01, "O": 70.5, "Si": 1.47, "Ta": 23.01}, "how_its_cells_were_made": "The learned potential PET-MAD-S 1.6 cooled 6 melts of about 100 atoms (starting temperature 4100 to 4500 K) at 91 to 99 K/ps, with its pressure corrected to DFT's, to 45% of their starting temperature, and then to 300 K in a few ps. VASP, in r²SCAN+rVV10 without spin, then relaxed each glass's atoms and volume at 0 K. Springs kept the hot anions from pairing. So fast a quench leaves more disorder than a real glass has, and the composition may really crystallise or unmix.", "cells": 6, "density": {"method": "The volume that VASP's r²SCAN+rVV10 gave after the learned potential's quench.", "known_error": "It was 4% from the measured density (root mean square) in 45 oxide glasses and dense films.", "g_per_cm3": 7.82}, "thermal_conductivity": {"method": "Calculated by the harmonic theory of Allen and Feldman, in r²SCAN+rVV10 without spin, by our plane-wave PAW DFT code. That relaxed each cell's atoms again at its volume, to 0.003 eV/Å, and found its force constants by perturbation theory, at 500 eV and Γ. They were interpolated to 4×4×4 wavevectors, with the long-ranged forces of the Born charges. A mode's diffusivity sums its couplings to the others by the heat flux, and we gave that sum's delta function a Gaussian's standard deviation of 1.1 to 1.2 meV, which is four spacings of the lower half of the modes. The modes have Bose–Einstein statistics, and the structure is frozen at every temperature. Anharmonicity, the long free paths of sound waves, any electrons' heat and a film's interfaces are left out.", "known_error": "It usually reads low, and it failed its check on films. For about 55 bulk oxide glasses at room temperature, it gave a median 0.8 of the measured value, and 0.65 to 1.1 for eight in ten. About a quarter of those were measured as diffusivities, which we multiplied by our own heat capacities. For 19 oxide and nitride films the median was 0.8 too, but that range was 0.5 to 1.6, and it predicted the changes between one laboratory's films no better than assuming none. In–Zn and In–Ga–Zn oxides read 0.45 to 0.75, and no oxide of Hf or Zr could be checked. Other temperatures are nearly unchecked, and the cold values can be much lower still, as Si₃N₄'s was at 100 K.", "numerical_tests": "In tests on three to fourteen oxide cells each, other k-points, a higher cutoff or HSE06 moved the value at 300 K by under 2%. Twice the atoms moved Al₂O₃'s by 2%, and SiO₂'s by −1 ± 8%. VASP's force constants, with our own sum, agreed within 3% in two cells.", "at_300_k_w_per_m_k": 0.693, "its_standard_error_over_the_cells": 0.02, "by_cell_at_300_k_w_per_m_k": {"1": 0.74, "2": 0.655, "3": 0.758, "4": 0.707, "5": 0.682, "6": 0.618}, "thermal_diffusivity_at_300_k_mm2_per_s": 0.302, "by_temperature_w_per_m_k": {"100 K": 0.354, "150 K": 0.479, "200 K": 0.572, "250 K": 0.641, "300 K": 0.693, "400 K": 0.762, "500 K": 0.803, "600 K": 0.828}}, "minimum_thermal_conductivity": {"method": "Cahill and Pohl's formula, for comparison, with the speeds of sound from Voigt's averages of VASP's r²SCAN+rVV10 elastic constants. For those a learned potential proposed how the ions follow a strain.", "known_error": "For about 75 oxides and nitrides, the value at 300 K was a median 1.0 times the measured one, and 0.7 to 1.6 for eight in ten. Such cells' Young's moduli average about a fifth under the measured ones, so the speeds are probably a tenth low.", "longitudinal_and_transverse_speeds_km_per_s": [4.22, 2.31], "at_300_k_w_per_m_k": 0.81, "at_high_temperature_w_per_m_k": 0.88}, "thermodynamics": {"method": "Our harmonic sums over the same r²SCAN+rVV10 modes of our DFT code, at constant volume.", "known_error": "They weren't checked against measurements. They leave out anharmonicity, expansion, the glass transition and the configurational entropy.", "heat_capacity_j_per_g_k": {"100 K": 0.125, "150 K": 0.184, "200 K": 0.231, "250 K": 0.266, "300 K": 0.293, "400 K": 0.329, "500 K": 0.351, "600 K": 0.364}, "vibrational_entropy_at_300_k_j_per_k_and_mole_of_atoms": 19.8, "zero_point_energy_mev_per_atom": 73.1}, "vibrations": {"method": "Our sums over the same harmonic r²SCAN+rVV10 modes and Allen–Feldman diffusivities of our DFT code, with the cells pooled. A participation ratio is 1 where all atoms share a mode's energy equally.", "known_error": "They weren't checked against measurements. In four cells of various glasses, VASP's wavenumbers agreed within about 5 cm⁻¹ (root mean square). So small a cell describes the lowest band poorly, and overstates a localised mode's participation ratio.", "columns": ["per cent of the modes", "their mean diffusivity in mm²/s", "per cent of the conductivity at 300 K", "their mean participation ratio at Γ", "per cent of the infrared intensity at Γ, by the Born charges of every cell"], "by_wavenumber_per_cm": {"0 to 100": [10.5, 0.493, 23.2, 0.23, 0.7], "100 to 200": [17.6, 0.325, 24.8, 0.32, 4.7], "200 to 300": [15.6, 0.267, 16.7, 0.37, 12.5], "300 to 400": [13.6, 0.278, 13.6, 0.35, 15.2], "400 to 500": [12.2, 0.214, 8.2, 0.28, 13.1], "500 to 600": [8.2, 0.204, 4.4, 0.2, 14.5], "600 to 700": [8.1, 0.236, 4.1, 0.2, 20.4], "700 to 800": [4.7, 0.28, 2.2, 0.2, 8.4], "800 to 900": [4.5, 0.315, 1.9, 0.2, 5.4], "900 to 1000": [3.9, 0.19, 0.8, 0.13, 3.4], "1000 to 1100": [1.1, 0.079, 0.1, 0.06, 1.7]}}, "dielectric_response": {"method": "Perturbation theory in r²SCAN+rVV10 by our DFT code, on a shifted 2×2×2 mesh, with the ions' part from the harmonic modes at Γ. One soft mode can dominate that part in a cell, so these are medians over every cell.", "known_error": "These weren't themselves checked against measurements. In 356 oxide cells both constants were a median 2% above those of a method in VASP, whose static constant erred by about 25% against measured oxides. That one was 1.6 to 1.8 times too high for five of nine films with much La or Zr, and only 0.4 to 0.6 of the four highest measured constants, those of Nb₂O₅, SrTa₂O₆, LaLuO₃ and a bismuth borate.", "electronic_dielectric_constant": 4.3, "static_dielectric_constant": 19.1, "mean_born_charges_e": {"Hf": 5.42, "O": -2.45, "Si": 4.01, "Ta": 6.07}}, "run_times": ["r²SCAN+rVV10 relaxation, perturbation theory with a field and Allen–Feldman sums in our DFT code, 6 runs (98 to 102 atoms): 569 to 765 s each on 16 vCPUs (AMD EPYC)."]}